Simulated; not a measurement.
{"formula": "Cu5FeCl12", "space_group": "P-1", "property": "Bader charges", "method": {"name": "r²SCAN+U+rVV10 (U = 3 eV on Cu and 2.5 eV on Fe), with Bader's analysis of the density", "program": "our DFT code", "known_error": "In our tests on over 100 crystals, our DFT code's and VASP's mean charges of an element differed by 0.01 e in the median, and by about 0.3 e at most, in perchlorates, where our DFT code's match a calculation with all the electrons."}, "notes": ["Sites are numbered by element in the order of the structure's list, and are given only where an element's atoms differ by 0.05 e or more.", "A Bader charge is not an oxidation state: in a salt it's usually smaller, and in an alloy it also counts how the atoms share the space.", "Our own script averages the atoms' charges, and gives any maximum of the density on a bond between two like atoms of a non-metal or metalloid to those atoms.", "The remaining notes are on the crystal's structure and ground state.", "The crystal's structure is within 0.1 Å of space group C2/m.", "In our tests on five chlorides and bromides, the gap in r²SCAN with a U was up to 1.5 eV too narrow.", "r²SCAN+U+rVV10 can choose the wrong magnetic order, or give one to a crystal that really has none.", "Where Cu is beyond divalent, the gap and the moments can be false: r²SCAN with a U gave both to LaCuO₃, whose films are paramagnetic metals (Wang et al., arXiv:2504.07369, 2025).", "With a U, an order of the d orbitals can distort a crystal far more than it really does."], "structure": {"cell": {"a": 5.976, "b": 6.009, "c": 11.789, "alpha": 97.34, "beta": 96.88, "gamma": 113.25}, "sites": [["Cu", "1a", 0, 0, 0], ["Cu", "2i", 0.1727, 0.8353, 0.5007], ["Cu", "2i", 0.3328, 0.667, 0], ["Fe", "1h", 0.5, 0.5, 0.5], ["Cl", "2i", 0.0013, 0.335, 0.118], ["Cl", "2i", 0.1023, 0.1029, 0.3906], ["Cl", "2i", 0.245, 0.5924, 0.6225], ["Cl", "2i", 0.3332, 0.3329, 0.8812], ["Cl", "2i", 0.3344, 0.0016, 0.1178], ["Cl", "2i", 0.4096, 0.7597, 0.3767]], "relaxed_in": "r²SCAN+U+rVV10 (U = 3 eV on Cu and 2.5 eV on Fe)", "starting_structure": "a calculated one from the Alexandria database"}, "values": {"mean_charges_e": {"Cu": 1.01, "Fe": 1.36, "Cl": -0.53}, "charges_of_unlike_sites_e": {"Cl1": -0.5, "Cl2": -0.53, "Cl3": -0.58, "Cl4": -0.51, "Cl5": -0.5, "Cl6": -0.58}, "mean_basin_volumes_Å3": {"Cu": 10.8, "Fe": 10.8, "Cl": 26.2}}, "ground_state": {"method": "r²SCAN+U+rVV10", "program": "our DFT code", "energy_above_hull_meV_per_atom": 10, "magnetic_order": "antiferromagnetic"}, "notes_on_the_results": {"notes": ["The remaining notes are on the crystal's structure and ground state.", "The crystal's relaxation began in space group C2/m with 18 atoms in the primitive cell, and didn't keep that symmetry."]}, "run_times": {"this_property": ["Our DFT code, r²SCAN+U+rVV10 single point with Bader charges (36 atoms, 64 k-points, spin-polarised): 6.3 min on 16 vCPUs (Intel Xeon)."]}}